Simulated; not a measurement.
{"formula": "CeRuAsO", "space_group": "P4/nmm", "property": "magnetic moments under pressure", "method": {"name": "r²SCAN, from cells of slightly less and more volume with the shape and atoms relaxed, at 0 K", "program": "dft", "known_error": "In our tests of r²SCAN on three strongly magnetic metals, the net moment's fall with pressure was within 12% of the measured one in two of them, but three times too small in YFe₂, and in 29 crystals whose d ln m/d ln V was 1 or more, another meta-GGA found no magnetic order in half, and typically differed by a factor of two in the rest."}, "notes": ["The remaining notes are on the crystal's structure and ground state.", "r²SCAN leaves the 4f electron of trivalent Ce at the Fermi level, which can make an insulator a metal. A partly filled 4f shell has several states in r²SCAN, and a calculation can end in one that is up to 0.1 eV per atom above the lowest.", "r²SCAN can give a metal moments that are too large, or that the real one lacks, and can choose the wrong order."], "caution": "The crystal's structure or ground state is in some doubt; see the notes after the results.", "structure": {"origin_choice": 2, "cell": {"a": 4.09, "c": 8.217}, "sites": [["Ce", "2c", 0.25, 0.25, 0.3565], ["Ru", "2a", 0.75, 0.25, 0], ["As", "2c", 0.25, 0.25, 0.844], ["O", "2b", 0.75, 0.25, 0.5]], "relaxed_in": "r²SCAN", "starting_structure": "a calculated one from the Materials Project"}, "values": {"log_moment_slope_with_log_volume": 1.9, "hydrostatic_bulk_modulus_GPa": 85.6}, "ground_state": {"method": "r²SCAN", "program": "dft", "energy_above_hull_meV_per_atom": 0, "magnetic_order": "ferromagnetic", "kind_of_order_is_decided_in_this_method": false}, "notes_on_the_results": {"notes": ["With 2% less and more volume (steps of 0.02 in ln V), and the shape and atoms relaxed, in the same magnetic order, the pressure changes by +1.75 and −1.67 GPa, which is a bulk modulus of 85.6 GPa. Each 1% of volume changes a by 0.13% and c by 0.73%.", "The integral of the spin density's size, which is 0.23 μB per atom, changes by −3.44% when squeezed and by +4.18% when stretched, so d ln m/d ln V is 1.90. The net moment changes by −0.048 and +0.042 μB per formula unit.", "The remaining notes are on the crystal's structure and ground state.", "The magnetic order is undecided, since the states that were compared may fill their orbitals differently."]}, "run_times": {"this_property": ["r²SCAN relaxation in a fixed cell, 5 runs (8 atoms, 648 k-points, spin-polarised): from 64 s (3 steps) to 89 s (4 steps) on 16 vCPUs (AMD EPYC), summing to 6.3 min."]}}